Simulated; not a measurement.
{"material": "amorphous Sn₅₃Zn₄₇ oxide", "nominal_atomic_percent": {"O": 60.47, "Sn": 20.95, "Zn": 18.58}, "how_its_cells_were_made": "The learned potential PET-MAD-S 1.6 cooled 6 melts of about 100 atoms (starting temperature 3100 to 3800 K) at 68 to 230 K/ps, with its pressure corrected to DFT's, to 45% of their starting temperature, and then to 300 K in a few ps. VASP, in r²SCAN+rVV10 without spin, then relaxed each glass's atoms and volume at 0 K. Springs kept the hot anions from pairing. So fast a quench leaves more disorder than a real glass has, and the composition may really crystallise or unmix.", "cell": "Number 2 of 6. One cell's values scatter about the glass's.", "atoms_in_the_cell": {"O": 60, "Sn": 21, "Zn": 18}, "structure": {"method": "A learned potential's quench, last relaxed in r²SCAN+rVV10 by our DFT code.", "cubic_cell_side_angstrom": 10.679, "positions_angstrom": {"O": [[6.03, 2.09, 4.35], [10.25, 10.41, 6.82], [9.71, 2.2, 5.76], [0.37, 7.09, 2.49], [8.19, 5.42, 8.79], [5.66, 7.97, 8.77], [4.94, 0.06, 6.59], [8.1, 7.69, 2.95], [10.17, 7.03, 10.14], [0.19, 2.21, 8.3], [10.51, 4.72, 6.76], [6.17, 5.1, 2.13], [9.87, 1.8, 2.97], [2.46, 6.03, 3.38], [1.04, 0.73, 1.45], [7.07, 3.01, 10.11], [5.4, 10.06, 3.35], [4.03, 3.51, 2.06], [8.0, 10.51, 3.93], [9.0, 0.79, 9.54], [10.18, 9.25, 1.0], [0.86, 4.95, 9.3], [1.5, 3.28, 3.11], [4.28, 2.78, 10.08], [3.44, 10.56, 0.51], [3.09, 1.01, 3.28], [4.82, 4.68, 4.74], [5.55, 7.34, 3.74], [9.87, 3.13, 0.27], [2.28, 4.41, 5.59], [9.14, 5.31, 1.26], [6.72, 8.21, 6.03], [1.64, 1.48, 5.73], [1.9, 2.64, 0.1], [8.02, 3.17, 7.36], [8.44, 8.68, 8.24], [0.33, 7.48, 5.36], [2.82, 3.3, 7.92], [1.17, 8.41, 7.73], [0.69, 10.34, 9.67], [4.91, 7.79, 1.0], [3.86, 7.01, 5.79], [3.13, 6.01, 8.53], [0.13, 10.32, 3.86], [2.48, 9.49, 5.41], [7.45, 2.96, 2.32], [3.2, 5.53, 0.46], [5.62, 5.45, 7.32], [9.78, 4.55, 3.95], [7.63, 0.35, 6.78], [7.74, 0.17, 1.32], [7.67, 7.51, 0.39], [5.44, 1.57, 1.3], [2.71, 0.45, 8.4], [7.41, 5.18, 5.11], [2.37, 7.92, 10.49], [5.44, 2.75, 7.49], [5.61, 5.23, 10.04], [2.54, 8.71, 2.49], [5.91, 0.21, 9.1]], "Sn": [[5.75, 3.65, 0.83], [6.68, 0.97, 2.83], [3.14, 4.21, 3.75], [4.31, 6.9, 9.93], [2.69, 4.19, 9.73], [1.13, 1.38, 3.6], [1.16, 3.2, 6.75], [8.95, 4.12, 5.76], [5.81, 6.41, 5.58], [9.36, 3.55, 2.24], [9.43, 7.4, 1.4], [6.59, 4.15, 8.49], [9.11, 1.41, 7.63], [0.27, 1.55, 10.28], [3.35, 1.73, 1.32], [9.71, 5.01, 10.0], [4.39, 1.4, 8.46], [6.4, 9.53, 7.59], [1.63, 9.59, 0.66], [6.48, 7.0, 1.94], [1.6, 10.39, 6.99]], "Zn": [[9.55, 9.46, 9.68], [2.09, 6.71, 1.55], [7.15, 1.01, 10.4], [3.61, 7.53, 3.88], [1.03, 8.65, 3.88], [6.25, 1.6, 6.12], [3.74, 4.92, 6.86], [2.14, 7.53, 6.3], [9.41, 10.58, 2.29], [1.26, 6.99, 9.12], [4.38, 9.48, 1.82], [6.4, 3.97, 3.82], [0.45, 5.93, 4.14], [7.47, 7.2, 9.18], [9.38, 0.33, 5.07], [6.98, 8.9, 4.2], [9.96, 8.35, 6.91], [4.04, 10.59, 4.75]]}}, "density": {"method": "The volume that VASP's r²SCAN+rVV10 gave after the learned potential's quench.", "known_error": "It was 4% from the measured density (root mean square) in 45 oxide glasses and dense films.", "g_per_cm3": 6.31}, "thermal_conductivity": {"method": "Calculated by the harmonic theory of Allen and Feldman, in r²SCAN+rVV10 without spin, by our plane-wave PAW DFT code. That relaxed the cell's atoms again at its volume, to 0.003 eV/Å, and found its force constants by perturbation theory, at 500 eV and Γ. They were interpolated to 4×4×4 wavevectors, with the long-ranged forces of the Born charges. A mode's diffusivity sums its couplings to the others by the heat flux, and we gave that sum's delta function a Gaussian's standard deviation of 1 meV, which is four spacings of the lower half of the modes. The modes have Bose–Einstein statistics, and the structure is frozen at every temperature. Anharmonicity, the long free paths of sound waves, any electrons' heat and a film's interfaces are left out.", "known_error": "It usually reads low, and it failed its check on films. For about 55 bulk oxide glasses at room temperature, it gave a median 0.8 of the measured value, and 0.65 to 1.1 for eight in ten. About a quarter of those were measured as diffusivities, which we multiplied by our own heat capacities. For 19 oxide and nitride films the median was 0.8 too, but that range was 0.5 to 1.6, and it predicted the changes between one laboratory's films no better than assuming none. In–Zn and In–Ga–Zn oxides read 0.45 to 0.75, and no oxide of Hf or Zr could be checked. Other temperatures are nearly unchecked, and the cold values can be much lower still, as Si₃N₄'s was at 100 K.", "at_300_k_w_per_m_k": 0.846, "along_x_y_and_z_at_300_k_w_per_m_k": [0.861, 0.849, 0.826], "by_temperature_w_per_m_k": {"100 K": 0.468, "150 K": 0.621, "200 K": 0.725, "250 K": 0.796, "300 K": 0.846, "400 K": 0.905, "500 K": 0.938, "600 K": 0.957}}, "dielectric_response": {"method": "Perturbation theory in r²SCAN+rVV10 by our DFT code, on a shifted 2×2×2 mesh, with the ions' part from the harmonic modes at Γ. One soft mode can dominate that part in a cell.", "known_error": "These weren't themselves checked against measurements. In 356 oxide cells both constants were a median 2% above those of a method in VASP, whose static constant erred by about 25% against measured oxides. That one was 1.6 to 1.8 times too high for five of nine films with much La or Zr, and only 0.4 to 0.6 of the four highest measured constants, those of Nb₂O₅, SrTa₂O₆, LaLuO₃ and a bismuth borate.", "electronic_dielectric_constant": 4.33, "static_dielectric_constant": 17.3, "mean_born_charges_e": {"O": -2.08, "Sn": 4.05, "Zn": 2.2}}, "notes_on_the_results": {"remarks": ["1 of the 6 melts showed Bragg peaks at first, and ended amorphous only when cooled again, faster."]}, "run_times": ["r²SCAN+rVV10 relaxation, perturbation theory with a field and Allen–Feldman sums in our DFT code (99 atoms): 688 s on 16 vCPUs (AMD EPYC)."]}